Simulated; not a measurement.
{"formula": "TiO2", "space_group": "I4_1/amd", "property": "the optical frequencies, with the atoms that move in each", "method": {"name": "lattice dynamics at Γ, starting from the crystal as relaxed in rVV10", "program": "VASP 6.6.1", "run_in": "rVV10", "as_run": ["VASP calculated the vibrations at Γ from displacements in rVV10, for the relaxed crystal."], "in_general": "The harmonic frequencies at the zone centre of the primitive cell are calculated in the ground state's own method and magnetic order, for a metal or an insulator. They leave out the longitudinal shift, anharmonicity and the rest of the zone, so they can't show that a crystal is stable. Against 15 or more crystals' measurements, r²SCAN's and HSE06's highest frequency was typically 2 or 3% off, more if soft. Our DFT code gives the force constants, or VASP the forces on displaced atoms, from which our own scripts take them. The scripts impose the crystal's symmetry and the acoustic sum rule, and find the modes."}, "notes": ["VASP calculated the vibrations at Γ from displacements in rVV10, for the relaxed crystal."], "values": {"lowest_optical_vibration_at_Γ_in_cm⁻¹": 130, "highest_vibration_at_Γ_without_the_longitudinal_shift_in_cm⁻¹": 609}, "structure": {"origin_choice": 2, "cell": {"a": 3.817, "c": 9.681}, "sites": [["Ti", "4a", 0, 0.75, 0.125], ["O", "8e", 0, 0.25, 0.0828]], "relaxed_in": "rVV10", "starting_structure": "a measured one from the Crystallography Open Database"}, "notes_on_the_results": {"notes": ["Optical vibrations at Γ in cm⁻¹, each with the element that has the largest share of its kinetic energy: 130 (×2, 99% Ti), 174 (×2, 99% O), 222 (×2, 62% O), 305 (60% O), 364 (99% Ti), 414 (×2, 98% O), 483 (99% O), 493 (100% O), 515 (100% O), 609 (×2, 100% O). In a polar crystal these are the transverse frequencies.", "Each element's frequency in cm⁻¹, if one of its atoms moved in every primitive cell, all in step, with the other atoms held, as a root mean square over sites and directions: Ti 204 and O 408. That leaves out the forces between an atom and its own copies, the nearest 3.8 Å away, so an atom that moved alone could be far faster. The root mean square of all the frequencies at Γ, with the three acoustic ones as zero, is 353 cm⁻¹."]}, "run_times": {"this_calculation": ["VASP, rVV10 forces in one displaced cell for Γ phonons, 5 runs (6 atoms, 200 k-points): 46 to 98 s each on 16 vCPUs, summing to 5.4 min."]}}